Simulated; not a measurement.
{"title": "Al(CH₃)₃(g) → Al(CH₃)₂* + CH₃*, at an adatom and the nearest rest atom (bare In and bare N) on InN(000-1)-2×2 with In adatoms", "sort": "dissociative adsorption", "process": "epitaxy on InN from the vapour, or its doping, pretreatment or contamination", "equation": "Al(CH₃)₃(g) → Al(CH₃)₂* + CH₃*", "surface": "InN(000-1)-2×2 with In adatoms: the face that ends in N, with one adatom over a hollow and one rest atom in each 2×2 unit. It is clean. The site is an adatom and the nearest rest atom (In and N), which are bare. In the equation, * marks a group on the surface.", "molecules": ["trimethylaluminium"], "series": [{"series": "dissociative adsorption, as the crystal changes (reaction: Al(CH₃)₃(g) → Al(CH₃)₂* + CH₃*; face: (000-1)-2×2 with metal adatoms; cover of the other sites: none; site: an adatom and the nearest rest atom)", "what_changes": "the crystal", "here": "InN, at an adatom and the nearest rest atom (bare In and bare N)"}, {"series": "dissociative adsorption, as the face changes (reaction: Al(CH₃)₃(g) → Al(CH₃)₂* + CH₃*; crystal: InN; cover of the other sites: none)", "what_changes": "the face", "here": "(000-1)-2×2 with metal adatoms, at an adatom and the nearest rest atom (bare In and bare N)"}, {"series": "dissociative adsorption, as the reaction changes (crystal: InN; face: (000-1)-2×2 with metal adatoms; cover of the other sites: none; at an adatom and the nearest rest atom (bare In and bare N))", "what_changes": "the reaction", "here": "Al(CH₃)₃(g) → Al(CH₃)₂* + CH₃*"}], "method": {"slab": "The slab has 8 atomic layers, and was built at the bulk's r²SCAN+rVV10 lattice constants. Its lowest two layers are held, as is the underside's ending of H on three dangling bonds in four and NH₃ on the fourth. The top's reconstruction and cover were chosen, and weren't tested against others. For this record DFT relaxed all but the 45 held atoms of the slab's 120 (In₅₁N₅₁H₁₈), in a periodic cell of 12.25 by 12.25 Å at 120° (1.30 nm²) that is 27.5 Å high.", "dft": "Plane-wave PAW DFT in our DFT code, with a cutoff of 510 eV (around which the plane waves fade out), a 2×2 mesh of k-points shifted from Γ by 0.5 and 0.5 of a step, Gaussian smearing of 0.02 eV and a dipole correction. Each gas is one molecule in a box, at the same cutoff. Structures were converged on r²SCAN+rVV10's own forces, to 0.03 eV/Å unless a doubt says otherwise, by our optimiser, in which a learned potential only chooses the next point. Each energy is then a single point with a search for lower electronic states, magnetic ones included. The values in HSE06-D3(BJ), rev-vdW-DF2 and RPBE are such single points on r²SCAN+rVV10's structures, and not those methods' own minima or saddles. RPBE has no dispersion term, so can put a state that dispersion binds, as it does a large adsorbed molecule, far too high.", "search": "Paths were searched with the potential PET-MAD (PET-MAD-S 1.6, learned from r²SCAN without spin), with D3(BJ) added. From 2 choices of reacting atoms it relaxed 97 poses with the bonds half made, tried to climb from 16 of them to saddles, and drove the bonds from 10 other starts, and found 5 paths, repeats included. The choices were of these sorts: Al(CH₃)₂ goes to the In adatom and CH₃ to the N rest atom; Al(CH₃)₂ goes to the N rest atom and CH₃ to the In adatom. One of the lowest paths was then tried in DFT. Each saddle has a negative curvature in DFT, and was followed down on both sides. A lower path, or another reaction altogether, may exist. Any barrier between the gas and the path's start wasn't searched for in DFT.", "zero_point_terms": "They are harmonic, from the vibrations of 15 atoms at and around the reacting bonds, with all the others held. Each is for r²SCAN+rVV10's own states, and needn't suit a method whose value is between others. None is given for a value whose free molecule isn't wholly among those atoms.", "warnings": "The optimiser's points go through the program's interface for dynamics, which can warn of a trajectory's energy whenever the search jumps to an unrelated structure. A real change of electronic state at a given structure shows against its single point, and is then listed as a doubt."}, "known_errors": ["This sort of step missed our check against measurements. Against 3 measured activation energies of hydrides' and HCl's sticking on Si(001) and Ge(001), with zero-point terms added and the lowest of our mechanisms for each, r²SCAN+rVV10 was off by 0.33 eV on average (98% of their mean size), and too low in each. On the same structures the error was 0.26 eV (77%) in HSE06-D3(BJ), 0.21 eV (62%) in rev-vdW-DF2, 0.19 eV (57%) in RPBE. An apparent activation energy of sticking is only a rough measure of the saddle's energy from the gas.", "In 94 random steps of this kind, a second search with two to four times the tries found a path more than 0.1 eV lower, or one with no barrier, in 6, where barriers averaged 1.0 eV. Six slower ones hadn't ended, and neither search can find a mechanism that wasn't among its routes.", "On our structures, mostly of non-metals, VASP's single points repeated 133 of r²SCAN+rVV10's barriers to 0.008 eV on average (1% of their mean size), and 159 reaction energies to 0.012 eV (1%). A finer k-mesh moved such values by under 0.01 eV on average (under 1%), and by 0.17 eV at most.", "Energies are electronic ones, extrapolated to no smearing, with no zero-point, thermal or entropy terms and no spin–orbit coupling. They hold for this slab and coverage, and the slab's size wasn't varied for this case."], "reacting_bonds": {"site_and_mechanism": "Al(CH₃)₂ goes to the N rest atom and CH₃ to the In adatom", "bonds_to_form": ["Al121–N3", "C122–In119"], "bonds_to_break": ["Al121–C122"]}, "outcome": "One saddle was found on the path.", "values": [{"quantity": "barrier", "definition": "The energy of the saddle less that of the path's start.", "eV": {"r²SCAN+rVV10": 0.02, "HSE06-D3(BJ)": 0.01, "rev-vdW-DF2": 0.02, "RPBE": 0.03}, "agreement": "The slab's 3 methods with dispersion span 0.01 eV.", "zero_point_term_to_add_eV": {"r²SCAN+rVV10": -0.01}}, {"quantity": "saddle's energy from the gas", "definition": "The energy of the saddle less that of the reactants apart. It's negative where the saddle lies below the gas's level.", "eV": {"r²SCAN+rVV10": -3.01, "HSE06-D3(BJ)": -3.28, "rev-vdW-DF2": -2.42, "RPBE": -1.23}, "agreement": "The slab's 3 methods with dispersion agree on the sign, and span 0.86 eV, or 29% of r²SCAN+rVV10's value. RPBE, without dispersion, has the same sign as r²SCAN+rVV10."}, {"quantity": "reverse barrier", "definition": "The energy of the saddle less that of the path's end.", "eV": {"r²SCAN+rVV10": 0.66, "HSE06-D3(BJ)": 0.76, "rev-vdW-DF2": 0.8, "RPBE": 1.1}, "agreement": "The slab's 3 methods with dispersion span 0.14 eV, or 21% of r²SCAN+rVV10's value.", "zero_point_term_to_add_eV": {"r²SCAN+rVV10": -0.03}}, {"quantity": "adsorption energy", "definition": "The energy of the path's start less that of the reactants apart. It's negative where the gas binds, before it reacts. Only places near the reacting sites were searched.", "eV": {"r²SCAN+rVV10": -3.03, "HSE06-D3(BJ)": -3.29, "rev-vdW-DF2": -2.44, "RPBE": -1.26}, "agreement": "The slab's 3 methods with dispersion agree on the sign, and span 0.85 eV, or 28% of r²SCAN+rVV10's value. RPBE, without dispersion, has the same sign as r²SCAN+rVV10."}, {"quantity": "reaction energy", "definition": "The energy of the path's end less that of the reactants apart. It's negative where the step releases energy. The product is the minimum in which this path ends, and may not be the lowest.", "eV": {"r²SCAN+rVV10": -3.67, "HSE06-D3(BJ)": -4.04, "rev-vdW-DF2": -3.22, "RPBE": -2.33}, "agreement": "The slab's 3 methods with dispersion agree on the sign, and span 0.82 eV, or 22% of r²SCAN+rVV10's value. RPBE, without dispersion, has the same sign as r²SCAN+rVV10."}], "rate_constants": {"about": "log₁₀ of rates in s⁻¹ over one saddle at one site, by harmonic transition-state theory. Each takes its method's energies, and r²SCAN+rVV10's quantum vibrations of the atoms that the zero-point terms cover, with those under 50 cm⁻¹ raised to that. The spread is that of the methods with dispersion. It isn't the whole error, since tunnelling, other paths, anharmonic motion and the other atoms' entropy are left out. None is given where a barrier is too low for the theory, or from a molecule that the method binds by under 3kT. They haven't been checked against measurements, and aren't rates of growth or etching.", "tables": [{"of": "Backwards from the path's end over the saddle.", "rates": [{"celsius": 400, "log10_per_second": {"r²SCAN+rVV10": 7.0, "HSE06-D3(BJ)": 6.2, "rev-vdW-DF2": 5.9, "RPBE": 3.6}, "spread_in_decades": 1.1}, {"celsius": 550, "log10_per_second": {"r²SCAN+rVV10": 7.8, "HSE06-D3(BJ)": 7.2, "rev-vdW-DF2": 7.0, "RPBE": 5.1}, "spread_in_decades": 0.8}, {"celsius": 700, "log10_per_second": {"r²SCAN+rVV10": 8.5, "HSE06-D3(BJ)": 7.9, "rev-vdW-DF2": 7.7, "RPBE": 6.1}, "spread_in_decades": 0.8}]}]}, "states": {"about": "All of these are r²SCAN+rVV10's, unless a key names another method. An atom's number is its place in the cell, and a bonded neighbour is any atom within about 1.3 times the sum of the covalent radii, which at a saddle can be a mere contact. Energies count from the surface before the step, with any arriving gas far away. An imaginary wavenumber is from DFT's curvature along a direction that the optimiser's model gave, so its size is a lower limit. Stiff vibrations are the harmonic ones above 1300 cm⁻¹, of the atoms around the reacting bonds alone. A slab's gap and edges are those of the whole thin slab at its k-points, surface states and underside included, so they aren't the material's own. Those points omit Γ, so they can overstate even the slab's gap, and serve only to compare states. Where a molecule has no bound empty level, its LUMO is a state of its box. The dipole is the whole cell's, and is positive where its positive end is on top.", "in_order": [{"state": "the surface before the step", "is": "a minimum", "bonded_neighbours_Å": {"N3": "In15 2.07, In17 2.07, In13 2.07", "In119": "N10 2.21, N6 2.21, N7 2.21"}, "bader_charges_e": {"N3": -1.46, "In119": 1.24}, "gap_eV": {"r²SCAN+rVV10": 0.55, "HSE06-D3(BJ)": 0.95}, "band_edges_from_the_vacuum_eV": {"r²SCAN+rVV10": {"highest_filled": -4.68, "lowest_empty": -4.13}, "HSE06-D3(BJ)": {"highest_filled": -4.74, "lowest_empty": -3.79}}, "dipole_e_Å": -0.01}, {"state": "the arriving gas", "is": "a molecule of AlC₃H₉", "lengths_Å": {"Al121–C122": 1.95}, "stiff_vibrations_per_cm": [1443, 1447, 3010, 3071, 3097], "bonded_neighbours_Å": {"Al121": "C130 1.95, C126 1.95, C122 1.95", "C122": "H124 1.09, H125 1.09, H123 1.10, Al121 1.95"}, "bader_charges_e": {"Al121": 2.35, "C122": -0.75}, "homo_lumo_gap_eV": {"r²SCAN+rVV10": 5.76, "HSE06-D3(BJ)": 6.41}}, {"state": "the path's start", "is": "a minimum", "energy_eV": -3.03, "lengths_Å": {"Al121–N3": 1.9, "C122–In119": 2.77, "Al121–C122": 2.03}, "stiff_vibrations_per_cm": [1446, 1457, 2944, 3059, 3105], "bonded_neighbours_Å": {"N3": "Al121 1.90, In17 2.17, In13 2.17, In15 2.17", "In119": "N10 2.20, N6 2.23, N7 2.23", "Al121": "N3 1.90, C122 2.03, C130 2.04, C126 2.04", "C122": "H124 1.09, H125 1.10, H123 1.10, Al121 2.03"}, "bader_charges_e": {"N3": -1.78, "In119": 1.36, "Al121": 2.41, "C122": -0.68, "sum over the atoms from the gas": 0.3}, "gap_eV": {"r²SCAN+rVV10": 0.7, "HSE06-D3(BJ)": 1.21}, "dipole_e_Å": 0.12}, {"state": "the saddle", "is": "a saddle", "energy_eV": -3.01, "lengths_Å": {"Al121–N3": 1.89, "C122–In119": 2.51, "Al121–C122": 2.12}, "angles_deg": {"C122–Al121–N3": 108, "Al121–C122–In119": 126}, "imaginary_wavenumber_per_cm": 152, "stiff_vibrations_per_cm": [1397, 1406, 2990, 3153, 3207], "bonded_neighbours_Å": {"N3": "Al121 1.89, In13 2.17, In15 2.17, In17 2.18", "In119": "N10 2.21, N7 2.26, N6 2.26, C122 2.51", "Al121": "N3 1.89, C130 2.01, C126 2.01, C122 2.12", "C122": "H124 1.08, H123 1.09, H125 1.09, Al121 2.12, In119 2.51"}, "bader_charges_e": {"N3": -1.79, "In119": 1.38, "Al121": 2.41, "C122": -0.72, "sum over the atoms from the gas": 0.36}, "gap_eV": {"r²SCAN+rVV10": 0.69, "HSE06-D3(BJ)": 1.19}, "dipole_e_Å": 0.17}, {"state": "the path's end", "is": "a minimum", "energy_eV": -3.67, "lengths_Å": {"Al121–N3": 1.81, "C122–In119": 2.15, "Al121–C122": 4.2}, "stiff_vibrations_per_cm": [1450, 1451, 3051, 3139, 3144], "bonded_neighbours_Å": {"N3": "Al121 1.81, In15 2.16, In13 2.16, In17 2.20", "In119": "C122 2.15, N10 2.25, N7 2.32, N6 2.32", "Al121": "N3 1.81, C126 1.96, C130 1.96", "C122": "H124 1.09, H123 1.09, H125 1.09, In119 2.15"}, "bader_charges_e": {"N3": -1.86, "In119": 1.41, "Al121": 2.37, "C122": -0.35, "sum over the atoms from the gas": 0.48}, "gap_eV": {"r²SCAN+rVV10": 0.56, "HSE06-D3(BJ)": 1.04}, "dipole_e_Å": -0.03}]}, "structures": {"about": "Positions in Å of the reacting groups and the atoms that hold them, with the vacuum along +z. The slab is periodic in its plane, so two bonded atoms may be printed a cell apart. The minima and saddles are r²SCAN+rVV10's.", "the path's start": "N3 1.02 1.77 17.87; N6 4.00 3.66 17.76; N7 1.17 5.30 17.76; N10 4.00 6.93 17.77; In13 1.99 0.08 16.92; In15 -0.93 1.77 16.92; In17 1.99 3.45 16.92; In119 3.07 5.31 18.93; Al121 1.02 1.77 19.77; C122 1.95 3.38 20.57; H123 1.38 4.24 20.20; H124 1.98 3.43 21.66; H125 2.98 3.31 20.20; C126 -0.85 1.77 20.56; H127 -1.29 0.84 20.17; H128 -0.92 1.77 21.65; H129 -1.29 2.70 20.17; C130 1.96 0.14 20.56; H131 1.99 0.09 21.65; H132 1.37 -0.70 20.17; H133 2.98 0.23 20.17", "the saddle": "N3 1.03 1.78 17.87; N6 4.00 3.66 17.75; N7 1.17 5.30 17.75; N10 3.99 6.91 17.81; In13 1.99 0.09 16.92; In15 -0.92 1.77 16.92; In17 2.01 3.47 16.90; In119 3.06 5.30 18.99; Al121 1.03 1.78 19.75; C122 2.03 3.52 20.43; H123 1.28 4.13 19.92; H124 2.10 3.64 21.50; H125 2.93 3.18 19.92; C126 -0.79 1.87 20.61; H127 -1.29 0.93 20.31; H128 -0.79 1.90 21.71; H129 -1.29 2.77 20.24; C130 2.01 0.25 20.61; H131 2.04 0.27 21.70; H132 1.46 -0.65 20.31; H133 3.04 0.27 20.24", "the path's end": "N3 1.03 1.78 17.74; N6 3.99 3.66 17.82; N7 1.18 5.28 17.82; N10 3.99 6.91 17.81; In13 2.02 0.07 16.88; In15 -0.95 1.78 16.88; In17 2.04 3.54 16.90; In119 3.08 5.34 19.14; Al121 1.05 1.82 19.55; C122 2.96 5.13 21.28; H123 1.92 5.10 21.57; H124 3.45 5.98 21.76; H125 3.46 4.21 21.57; C126 -0.39 2.61 20.63; H127 -1.12 1.82 20.87; H128 -0.01 2.94 21.60; H129 -0.91 3.43 20.16; C130 2.44 0.96 20.63; H131 2.54 1.45 21.61; H132 2.12 -0.07 20.86; H133 3.42 0.91 20.16"}, "run_times": ["relaxations with the learned potential PET-MAD and D3(BJ) (120 atoms): 22 s on 8 vCPUs (Intel Xeon).", "search for the step's paths with the learned potential PET-MAD and D3(BJ) (133 atoms): 3,277 s on 16 vCPUs (AMD EPYC).", "r²SCAN+rVV10 relaxation in our DFT code, with the learned potential PET-MAD choosing the steps, 2 runs (120 to 133 atoms): 100 to 111 s each on 16 vCPUs (AMD EPYC, Intel Xeon).", "r²SCAN+rVV10 single point in our DFT code, with a search for lower electronic states, 5 runs (120 to 133 atoms): 209 to 483 s each on 16 vCPUs (AMD EPYC, AMD EPYC 9755, Intel Xeon, Intel Xeon 6975P-C).", "r²SCAN+rVV10 relaxation of a molecule in our DFT code, with the learned potential PET-MAD choosing the steps (13 atoms): 23 s on 8 vCPUs (AMD EPYC).", "r²SCAN+rVV10 single point of a molecule in our DFT code, with a search for lower electronic states (13 atoms): 24 s on 8 vCPUs (AMD EPYC).", "r²SCAN+rVV10 search for saddles and their ends in our DFT code, with the learned potential PET-MAD choosing the steps (133 atoms): 1,095 s on 16 vCPUs (AMD EPYC).", "rev-vdW-DF2 single point of a molecule in our DFT code, with a search for lower electronic states (13 atoms): 16 s on 8 vCPUs (AMD EPYC).", "RPBE single point of a molecule in our DFT code, with a search for lower electronic states (13 atoms): 10 s on 8 vCPUs (AMD EPYC).", "HSE06-D3(BJ) single point of a molecule in our DFT code, with a search for lower electronic states (13 atoms): 24 s on 8 vCPUs (AMD EPYC).", "rev-vdW-DF2 single point in our DFT code, with a search for lower electronic states (120 atoms): 331 s on 16 vCPUs (AMD EPYC 9755).", "RPBE single point in our DFT code, with a search for lower electronic states (120 atoms): 250 s on 16 vCPUs (AMD EPYC 9755).", "HSE06-D3(BJ) single point in our DFT code, with a search for lower electronic states (120 atoms): 28 s on one H100.", "rev-vdW-DF2 single points on 3 structures in our DFT code, with a search for lower electronic states (133 atoms): 483 s on 16 vCPUs (AMD EPYC).", "RPBE single points on 3 structures in our DFT code, with a search for lower electronic states (133 atoms): 711 s on 16 vCPUs (AMD EPYC).", "HSE06-D3(BJ) single points on 3 structures in our DFT code, with a search for lower electronic states (133 atoms): 3,109 s on 16 vCPUs (AMD EPYC).", "r²SCAN+rVV10 force constants by finite differences in our DFT code, 4 runs (120 to 133 atoms): 1,374 to 2,883 s each on 16 vCPUs (AMD EPYC, AMD EPYC 9755, Intel Xeon).", "r²SCAN+rVV10 force constants by finite differences in our DFT code (13 atoms): 178 s on 8 vCPUs (AMD EPYC)."]}